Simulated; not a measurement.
{"formula": "Ca4MgSi2N6", "space_group": "Fddd", "property": "point defect", "of": {"defect": "V on Mg's site"}, "method": {"name": "r²SCAN supercell at one k-point, searched from several starting structures in PBEsol, relaxed in VASP, given its energies by single points in our DFT code, corrected for its size, and set against HSE06's band edges", "program": "VASP 6.6.1 for the supercells' structures, with our DFT code for their energies, our DFT code for the band edges and the permittivity, and pydefect 0.10.1 for the correction", "known_error": "Twenty-nine levels of Ti to Cu, nearly all in tetrahedral semiconductors, were 0.2 eV from measured ones on average, but both in gaps of over 3.5 eV were 0.8 too high; formation energies were 0.5 eV off for Schottky and Frenkel pairs, nearly all in halides, and a like calculation of neutral oxygen vacancies was 0.8 eV off. All those tests but the oxygen vacancies' had VASP's energies for the supercells, and not our DFT code's. The cells weren't relaxed again in our DFT code, which would usually change the energies only slightly. A capture's relaxation and emission peak are more sensitive to that."}, "notes": ["Charges from +3 to −3 were calculated, in a supercell of 78 atoms whose images lie 9.6 Å apart. There, at one mean-value k-point, away from Γ, VASP relaxed 37 defect structures with PBEsol, and then, with r²SCAN, the best at each charge that the defect held. A relaxation stops, often at its first step in the second functional, once it is predicted to gain under 4 meV more in the first or 8 meV in the second, and that gain is counted. One that runs out of steps may have up to 50 meV left. The size correction (after Kumagai and Oba) uses a static permittivity of 13 to 35 by axis.", "The remaining notes are on the crystal's structure and ground state.", "The gap in r²SCAN is typically 20 to 30% too narrow, by our tests."], "caution": "Some of these results are doubtful; see the notes after them.", "values": {"host_band_gap_eV": 3.65, "stable_charges": [3, 2, 1, 0, -1], "transition_levels": [{"charges": "+3/+2", "above_valence_band_eV": 0.02, "below_conduction_band_eV": 3.63}, {"charges": "+2/+1", "above_valence_band_eV": 1.14, "below_conduction_band_eV": 2.51}, {"charges": "+1/0", "above_valence_band_eV": 1.94, "below_conduction_band_eV": 1.71}, {"charges": "0/-1", "above_valence_band_eV": 2.91, "below_conduction_band_eV": 0.73}], "formation_energy_with_fermi_level_at_valence_band_top_eV": {"+3": -1.7, "+2": -1.68, "+1": -0.54, "0": 1.4, "-1": 4.3, "-2": 8.3, "-3": 12.5}, "formation_energy_with_fermi_level_in_mid_gap_eV": 1.28, "growth_for_these_energies": {"favours_the_defect": "most", "chemical_potentials_from_elements_at_0_K_eV": {"V": -0.76, "Mg": -0.24}, "in_equilibrium_with": ["solid CaSiN₂ from our own calculations", "solid Ca₅Si₂N₆ from the Materials Project", "solid CaMgSi from the Materials Project", "solid Ca₂VN₃ from the Materials Project"]}, "unpaired_electrons": {"+3": 0, "+2": 1, "+1": 2, "0": 3, "-1": 4}, "capture_of_a_carrier": {"charge_before": 0, "captures": "hole", "zero_phonon_line_eV": 1.94, "relaxation_energy_eV": 0.99, "mean_phonon_energy_meV": 59, "huang_rhys_factor": 16.7, "classical_barrier_to_nonradiative_capture_eV": 0.23, "emission_peak_if_radiative_eV": 0.95, "emission_width_at_300_K_eV": 0.63}}, "structure": {"origin_choice": 2, "cell": {"a": 7.559, "b": 9.624, "c": 19.273}, "sites": [["Ca", "16g", 0.125, 0.125, 0.2876], ["Ca", "16g", 0.125, 0.125, 0.4729], ["Mg", "8a", 0.125, 0.125, 0.125], ["Si", "16e", 0.4682, 0.125, 0.125], ["N", "16f", 0.125, 0.4852, 0.125], ["N", "32h", 0.0884, 0.371, 0.4481]], "relaxed_in": "r²SCAN", "starting_structure": "a guess, made by putting other elements into another crystal's structure, and relaxing or resizing it with learned potentials"}, "ground_state": {"method": "r²SCAN", "program": "our DFT code", "energy_above_hull_meV_per_atom": 0, "magnetic_order": "none"}, "notes_on_the_results": {"notes": ["Aligned by the mean electrostatic potential, HSE06's valence-band top lies 0.52 eV below r²SCAN's, and its conduction-band bottom 0.07 eV above r²SCAN's, whose gap is 3.05 eV with the supercell's settings. Unless it is said below, a deep level stays put while those edges move, so its depth changes by that edge's shift.", "The formation energies and levels are from single points in our DFT code with r²SCAN, at the same k-point, on the structures that VASP relaxed: the perfect cell's and the defect's at charges of +3, +2, +1, 0, −1, −2 and −3. The elements' energies are our DFT code's too, as the chemical potentials are. The structures, the spins, the orbitals that decide which states count and the relaxation that follows a capture are VASP's. So are r²SCAN's own gap and band edges above, and the energy by which the perfect crystal traps a carrier, which therefore compares only roughly with the energies here.", "At a charge of +3, it has 5 N at 1.94 to 2.23 Å and 2 Si at 2.61 Å, where Mg had 4 N at 2.14 Å and 2 Si at 2.59 Å, and lies 0.8 Å off the site. At a charge of +2, with one unpaired electron and 79% of the atoms' spin on one V, it has 4 N at 1.96 Å and 2 Si at 2.57 Å, where Mg had 4 N at 2.14 Å and 2 Si at 2.59 Å. At a charge of +1, with two unpaired electrons and 90% of the atoms' spin on one V, it has 4 N at 2.05 Å and 2 Si at 2.59 Å, where Mg had 4 N at 2.14 Å and 2 Si at 2.59 Å. At a charge of 0, with three unpaired electrons and 91% of the atoms' spin on one V, it has 4 N at 2.08 to 2.22 Å and 2 Si at 2.61 Å, where Mg had 4 N at 2.14 Å and 2 Si at 2.59 Å. At a charge of −1, with four unpaired electrons and 90% of the atoms' spin on one V, it has 4 N at 2.23 Å and 2 Si at 2.61 Å, where Mg had 4 N at 2.14 Å and 2 Si at 2.59 Å.", "At a charge of 0 the defect can capture a hole from the valence-band top, which frees 1.94 eV. The atoms then move, by 1.4 amu^½ Å in mass-weighted distance, and give 0.99 eV to phonons, so the emission peaks at 0.95 eV. Of that relaxation, 0.30 eV is the correction for the cell's size, mostly for the ions' polarisation beyond it. The motion and its forces are only those within the cell. By the forces that set off that motion, the phonons' mean energy is 59 meV, and so the Huang–Rhys factor is 17. That makes the band 0.57 eV wide at half its height in the cold, and 0.63 eV at 300 K. The two states' parabolas cross 0.23 eV up, which is the classical barrier to capture without light. Any error in HSE06's gap passes into these energies. Stiff modes rule the phonons' mean energy, so the Huang–Rhys factor is a lower bound. This isn't the light of a transition within V's own d or f shells, which wasn't calculated. The hole is taken from its band's edge, though by this method it first traps itself in this crystal, by perhaps 0.16 eV, which would lower the zero-phonon line by as much. In our tests in GaN, this method's emission peaks were 0.15 to 0.9 eV too low.", "Where V has a partly filled d or f shell, its levels are less sure, since r²SCAN misplaces such a shell. That near the valence-band top, and at so high a charge, (+3/+2) may not lie in the gap at all, given the error of the correction for the cell's size.", "N₂ is taken as no richer than at 1000 K and 1 bar, and all else is at 0 K. With the Fermi level less than 0.84 eV above the valence-band top its energy is below zero, so it would form until it had pushed the Fermi level back.", "At a charge of −3, where it isn't stable, the last carriers may be the band's own, which only so small a cell holds near the defect. The level (+3/+2) lies inside r²SCAN's own valence band, and would leave the gap if it moved with that edge to HSE06's. By this method, the last hole at a charge of +3 is bound hardly more deeply, if at all, than one that traps itself in the perfect crystal, which gains perhaps 0.16 eV with its self-interaction avoided. So it may belong or pass to the host, and that charge may not be stable. Only the nearest neighbours are listed, so longer bonds may be left out. HSE06 often makes so wide a gap too narrow, by a few tenths of an eV or, in the widest, by over 2 eV, so levels may lie further from one edge or both than is given, and one just inside the true gap may be missed. The edges' error also passes into the formation energies of charged states, and of those with a shallow or localised carrier."]}, "run_times": {"this_property": ["Our DFT code, r²SCAN single point (26 atoms, 32 k-points): 11 s on 4 vCPUs (AMD EPYC).", "Our DFT code, HSE06 single point with band energies (26 atoms, 3×3×3 k-mesh, bands at 4 k-points): 97 s on 16 vCPUs (AMD EPYC).", "Our DFT code, r²SCAN single point with band energies (26 atoms, 63 k-points, bands at 4 k-points): 18 s on 4 vCPUs (AMD EPYC).", "Our DFT code, r²SCAN DFPT Γ-point phonons, permittivity and Born charges with their ground state (26 atoms, 32 k-points, further k-points of its own for the field's response): 43 s on 16 vCPUs (AMD EPYC).", "pydefect, finite-size charge corrections, 43 runs: 2 to 4 s each on 4 vCPUs (AMD EPYC), summing to 2.2 min.", "Our DFT code, r²SCAN single point, 8 runs (78 atoms, 1 k-point): from 38 s (charged cell) to 1.9 min (spin-polarised, charged cell) on 4 vCPUs (Intel Xeon), summing to 9.1 min.", "Its runs, timed or not, include those on the perfect crystal, and any on an element, but not those behind its hull of competing phases."]}}